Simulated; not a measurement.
{"formula": "ErMn2", "space_group": "Cmcm", "property": "Bader charges", "method": {"name": "r²SCAN, with Bader's analysis of the density", "program": "our DFT code", "known_error": "In our tests on ten compounds of lanthanides with 4f in the core, our DFT code's charge on the lanthanide was 0.03 to 0.08 e higher than VASP's, and no other element's differed by more."}, "notes": ["Sites are numbered by element in the order of the structure's list, and are given only where an element's atoms differ by 0.05 e or more.", "A range is over the atoms of one site, which the magnetic order or its distortion makes unlike.", "A Bader charge is not an oxidation state: in a salt it's usually smaller, and in an alloy it also counts how the atoms share the space.", "Our own script averages the atoms' charges, and gives any maximum of the density on a bond between two like atoms of a non-metal or metalloid to those atoms.", "Electrons between the atoms, as in an electride, count as an atom's unless the density has a maximum there.", "The remaining notes are on the crystal's structure and ground state.", "The crystal's structure is within 0.1 Å of space group P6_3/mmc.", "A real form can lie above another if it is made at high pressure or temperature. DFT can also misrank two forms, as r²SCAN puts rutile above anatase, and hcp Co above bcc.", "Er is calculated as trivalent, with its 4f electrons held in the core, so their moment and levels are left out. Its PAW file is pslibrary's, regenerated with an added f projector that was set by agreement with VASP.", "r²SCAN can give a metal moments that are too large, or that the real one lacks, and can choose the wrong order.", "r²SCAN's large moments on Mn made several metals' volumes over 5% too large in our tests."], "caution": "The crystal's structure or ground state is in some doubt; see the notes after the results.", "values": {"mean_charges_e": {"Er": 1.29, "Mn": -0.64}, "charges_of_unlike_sites_e": {"Mn1": -0.65, "Mn2": -0.63, "Mn3": {"from": -0.67, "to": -0.61}}, "mean_basin_volumes_Å3": {"Er": 17.8, "Mn": 20.3}}, "structure": {"cell": {"a": 5.507, "b": 9.441, "c": 8.981}, "sites": [["Er", "8f", 0, 0.3315, 0.0622], ["Mn", "4a", 0, 0, 0], ["Mn", "4c", 0, 0.8331, 0.25], ["Mn", "8g", 0.2469, 0.5832, 0.25]], "relaxed_in": "r²SCAN", "starting_structure": "a calculated one from the Materials Project"}, "ground_state": {"method": "r²SCAN", "program": "our DFT code", "energy_above_hull_meV_per_atom": 11, "magnetic_order_without_4f_moments": "antiferromagnetic"}, "notes_on_the_results": {"notes": ["The remaining notes are on the crystal's structure and ground state.", "The crystal's relaxation began in space group C2/m with 12 atoms in the primitive cell, and ended within 0.03 Å of the higher symmetry of space group Cmcm.", "The crystal lies 11 meV per atom above another structure of this formula, one from the Materials Project in space group Fd-3m.", "In its magnetic order, a distortion shifts atoms by up to 0.10 Å, which is averaged out in the structure that is given."]}, "run_times": {"this_property": ["Our DFT code, r²SCAN single point with Bader charges (24 atoms, 192 k-points, spin-polarised): 3.9 min on 16 vCPUs (AMD EPYC)."]}}